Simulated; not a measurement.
{"formula": "Cd2SeS", "space_group": "P-4m2", "property": "point defect", "of": {"defect": "F on S's site"}, "method": {"name": "HSE06 supercell at one k-point, with the atoms held where r²SCAN+rVV10 left them after a search in PBEsol, and corrected for its size", "program": "VASP 6.6.1, with our DFT code for the band gap and the permittivities, and pydefect 0.10.1 for the correction"}, "notes": ["Charges from +1 to −1 were calculated, in a supercell of 48 atoms whose images lie 11.2 Å apart. There, at one mean-value k-point, away from Γ, VASP relaxed twelve defect structures with PBEsol, and then, with r²SCAN+rVV10, the best at each charge that the defect held. A relaxation stops, often at its first step in the second functional, once it is predicted to gain under 4 meV more in the first or 8 meV in the second, and that gain is counted. One that runs out of steps may have up to 50 meV left. The size correction (after Kumagai and Oba) uses a static permittivity of 9.4.", "Only the nearest neighbours are listed, so longer bonds may be left out.", "A shallow level's depth isn't the hybrid's own, since the model takes its mass and permittivity from the study in r²SCAN.", "The remaining notes are on the crystal's structure and ground state.", "The gap in r²SCAN+rVV10 is typically 20 to 30% too narrow, by our tests."], "structure": {"cell": {"a": 4.226, "c": 5.973}, "sites": [["Cd", "2g", 0, 0.5, 0.2621], ["Se", "1a", 0, 0, 0], ["S", "1c", 0.5, 0.5, 0.5]], "relaxed_in": "r²SCAN+rVV10", "starting_structure": "a calculated one from the Open Quantum Materials Database"}, "values": {"host_band_gap_eV": 1.76, "stable_charges": [1, 0], "transition_levels": [{"charges": "+1/0", "above_valence_band_eV": 1.74, "below_conduction_band_eV": 0.02, "kind": "shallow donor"}]}, "ground_state": {"method": "r²SCAN+rVV10", "program": "our DFT code", "energy_above_hull_meV_per_atom": 7, "magnetic_order": "none"}, "notes_on_the_results": {"notes": ["VASP then ran HSE06 on three of the defect's structures and on the perfect cell, with the atoms held. Those are the states that were stable in r²SCAN or might become so, and the hybrid hasn't tested any other charge. The valence-band top is the perfect cell's highest level, moved by r²SCAN's step from its k-point to the true top, and the gap of 1.8 eV is HSE06's by our DFT code.", "As the Fermi level rises through the gap, the defect's charge goes from +1 to 0. (+1/0) is shallow: no deeper state of its electron was found, and a hydrogen-like model with a calculated band mass of 0.13 free-electron masses binds it by roughly 0.021 eV. No negative state was found to be stable in the gap (though the crossing (+1/−1) lies only 0.20 eV inside the conduction band).", "Counting from the valence-band top, the study from r²SCAN+rVV10's energies, in the same gap, has (+1/−1) at 1.73 eV.", "At a charge of +1, it has 3 Cd at 2.33 to 2.39 Å, where S had 4 Cd at 2.55 Å (of which 1 Cd is now 3.76 Å away), and lies 0.5 Å off the site."], "on_the_method": {"known_error": "Twenty donors' levels were 0.13 eV from measured ones on average, but the eight deeper than 0.1 eV were 0.3 off and the worst 1.2."}}, "run_times": {"this_property": ["Our DFT code, r²SCAN single point, 2 runs (4 atoms): 4 s (96 k-points) and 8 s (392 k-points) on 4 vCPUs (AMD EPYC).", "Our DFT code, r²SCAN single point with band energies, 2 runs (4 atoms, 96 k-points): 6 s (bands at 3 k-points) and 7 s (bands at 78 k-points) on 4 vCPUs (AMD EPYC).", "Our DFT code, HSE06 single point with band energies (4 atoms, 245 k-points, bands at 1 k-point): 75 s on 16 vCPUs (Intel Xeon).", "Our DFT code, r²SCAN single point with band energies (4 atoms, 245 k-points, bands at 4 k-points): 10 s on 4 vCPUs (Intel Xeon).", "Our DFT code, r²SCAN DFPT Γ-point phonons, permittivity and Born charges with their ground state (4 atoms, 216 k-points, 1,000-point k-mesh for the density and further k-points of its own for the field's response): 3.3 min on 4 vCPUs (Intel Xeon).", "pydefect, finite-size charge corrections, 12 runs: 2 to 3 s each on 4 vCPUs, summing to 29 s.", "Its runs, timed or not, include those on the perfect crystal, and the semilocal search for the defect's structures."]}}